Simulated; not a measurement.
{"formula": "TmCuGe", "space_group": "P6_3/mmc", "property": "Seebeck coefficient against doping and temperature", "of": {"carriers": "holes"}, "method": {"name": "Boltzmann equation at a constant relaxation time, on HSE06's bands without spin–orbit coupling, as our own script fitted them to its levels and r²SCAN's", "program": "Our DFT code and BoltzTraP2 26.3.1", "known_error": "In our tests on five undoped semimetals at 300 K, it had the wrong sign in two, and missed the measured coefficients by 8 to 79 μV/K, while it gave another, Fe₂VAl, a false gap of about 1 eV. In later tests with our DFT code on ScAs and WSi₂, whose bands overlap by over 1 eV, it had the right signs, and missed their small coefficients by up to 7 μV/K. Our only test on a doped crystal whose bands overlap by over 0.1 eV in r²SCAN was Cu₃SbSe₄, which is really a semiconductor, and there it missed measured coefficients by up to 370 μV/K. Those tests were with spin–orbit coupling."}, "notes": ["Each mass is that of one parabolic band with as many holes and the same conductivity or Seebeck coefficient. Those are of the holes alone, and count the undoped crystal's own among them.", "The values without an axis are for grains of all orientations side by side.", "While one sign of carrier conducts, the coefficient depends on how the relaxation time changes with energy, and not on its length. The second set of values has scattering in proportion to the density of states, which in doped crystals missed measurements by more, nearly always falling short, and sometimes had the wrong sign. Among undoped semimetals it had the measured sign in CoSi, NbP, NbAs, TaAs and ScAs, but on r²SCAN's bands not in Fe₂VAl.", "Doping only moves the Fermi level in the static crystal's bands, which is crude at 10²¹ per cm³. Phonon drag and polarons are left out, and whether the crystal can be so doped or so heated isn't calculated.", "The remaining notes are on the crystal's structure and ground state.", "A real form can lie above another if it is made at high pressure or temperature. DFT can also misrank two forms, as r²SCAN puts rutile above anatase, and hcp Co above bcc.", "Tm is calculated as trivalent, with its 4f electrons held in the core, so their moment and levels are left out. Its PAW file is pslibrary's, regenerated with an added f projector that was set by agreement with VASP."], "caution": "Some of these results are doubtful; see the notes after them.", "structure": {"cell": {"a": 4.153, "c": 7.331}, "sites": [["Tm", "2a", 0, 0, 0], ["Cu", "2c", "1/3", "2/3", 0.25], ["Ge", "2d", "1/3", "2/3", 0.75]], "relaxed_in": "r²SCAN", "starting_structure": "a calculated one from the Materials Project"}, "values": {"net_doping_per_cm3": [1e+18, 1e+19, 1e+20, 1e+21], "seebeck_coefficient_microvolt_per_K": {"300 K": [-11, -11, -11, -8], "600 K": [-21, -21, -20, -13], "900 K": [-28, -28, -27, -16]}, "seebeck_coefficient_with_scattering_by_density_of_states_microvolt_per_K": {"300 K": [12, 12, 11, 2], "600 K": [20, 19, 18, 11], "900 K": [25, 25, 24, 17]}, "seebeck_coefficient_by_axis_microvolt_per_K": {"a": {"300 K": [-13, -13, -13, -12], "600 K": [-25, -25, -25, -20], "900 K": [-32, -32, -32, -24]}, "c": {"300 K": [3, 4, 4, 8], "600 K": [2, 2, 4, 15], "900 K": [-8, -8, -5, 16]}}, "conductivity_over_relaxation_time_1e18_per_ohm_m_s": {"300 K": [190, 190, 190, 160], "600 K": [190, 190, 190, 160], "900 K": [190, 190, 190, 170]}, "conductivity_over_relaxation_time_by_axis_1e18_per_ohm_m_s": {"a": {"300 K": [240, 240, 240, 190], "600 K": [240, 240, 240, 190], "900 K": [240, 240, 230, 200]}, "c": {"300 K": [82, 82, 82, 92], "600 K": [85, 85, 86, 94], "900 K": [92, 92, 92, 98]}}, "undoped_seebeck_coefficient_microvolt_per_K": {"300 K": -11, "600 K": -21, "900 K": -28}, "undoped_seebeck_coefficient_with_scattering_by_density_of_states_microvolt_per_K": {"300 K": 12, "600 K": 20, "900 K": 25}, "undoped_seebeck_coefficient_by_axis_microvolt_per_K": {"a": {"300 K": -13, "600 K": -25, "900 K": -32}, "c": {"300 K": 3, "600 K": 2, "900 K": -8}}, "undoped_conductivity_over_relaxation_time_1e18_per_ohm_m_s": {"300 K": 190, "600 K": 190, "900 K": 190}, "undoped_conductivity_over_relaxation_time_by_axis_1e18_per_ohm_m_s": {"a": {"300 K": 240, "600 K": 240, "900 K": 240}, "c": {"300 K": 82, "600 K": 85, "900 K": 92}}, "undoped_carriers_of_each_sign_per_cm3": {"300 K": 9.4e+20, "600 K": 9.9e+20, "900 K": 1.1e+21}, "fermi_level_below_the_valence_band_top_eV": {"300 K": [1.31, 1.31, 1.32, 1.44], "600 K": [1.32, 1.32, 1.33, 1.45], "900 K": [1.33, 1.34, 1.35, 1.46]}, "conductivity_mass_in_electron_masses": {"300 K": [0.27, 0.27, 0.28, 0.32], "600 K": [0.28, 0.28, 0.28, 0.33], "900 K": [0.29, 0.29, 0.3, 0.34]}, "seebeck_mass_in_electron_masses": {"300 K": [0.31, 0.31, 0.32, 0.41], "600 K": [0.33, 0.33, 0.33, 0.41], "900 K": [0.35, 0.35, 0.36, 0.42]}, "overlap_of_these_bands_eV": 1.61}, "ground_state": {"method": "r²SCAN", "program": "our DFT code", "energy_above_hull_meV_per_atom": 12, "magnetic_order_without_4f_moments": "none"}, "notes_on_the_results": {"notes": ["The bands are r²SCAN's, corrected by a fit to HSE06's own levels at 98 k-points. Near the edges the fit misses a point that is left out of it by about 21 meV, on average.", "The bands have an overlap of 1.61 eV, against an overlap of 1.44 eV in r²SCAN. A narrow gap or an overlap can change much with the method, and these results with it. The 4f electrons of Tm are held in the core. That leaves out their moments, which would scatter the carriers, and their levels, which may lie in the gap and trap them.", "Within 0.3 eV of their top, the valence bands have maxima at a point near k = (0, 0, 0.06) (2 valleys). Here k is in the reciprocal axes of the conventional cell. Valleys with a barrier of under 15 meV between them count as one.", "These bands leave out spin–orbit coupling, which our DFT code can't give with the PAW files that we made to hold 4f in the core. It would change the coefficient wherever it splits or moves a band's edge. In VASP's r²SCAN, the bands have an overlap of 1.40 eV with it, and an overlap of 1.41 eV without.", "BoltzTraP2 interpolated the bands from 714 k-points that symmetry leaves distinct, and misses further points in and around the overlap by about 8 meV.", "If the real crystal has a gap, even HSE06 may leave it too narrow or closed, since the structure was relaxed without one, which can move the bonds that set it.", "The undoped crystal's own electrons and holes change the coefficient by 10 μV/K or more up to 10²¹ per cm³ at 300 K, up to 10²¹ at 600 K and up to 10²¹ at 900 K, and the second set's often at heavier doping and lower temperature too. Those values, of which some even have their sign reversed, hang on the overlap, and on giving electrons and holes the same relaxation time.", "The undoped values hang on the overlap, and the coefficient above all on the assumption that electrons and holes have the same relaxation time. At 300, 600 and 900 K the two sets disagree even in its sign, so the bands alone don't settle it.", "No doping that was calculated gives the coefficient the carriers' own sign, so they have no power factor.", "The remaining notes are on the crystal's structure and ground state.", "The crystal lies 12 meV per atom above another structure of this formula, one built by analogy with a form of ErCuGe, in space group P6_3mc."]}, "run_times": {"this_property": ["Our DFT code, r²SCAN single point with band energies, 7 runs (6 atoms, 600 k-points): from 10 s (bands at 10 k-points) to 22 s (bands at 247 k-points) on 4 vCPUs (AMD EPYC), summing to 98 s.", "Gaussian-process model of a hybrid's correction to the bands, 5 runs: 1 to 2 s each on 4 vCPUs (AMD EPYC), summing to 9 s.", "Our DFT code, HSE06 single point with band energies, 4 runs (6 atoms, 75 k-points, light settings): from 1.7 min (bands at 20 k-points) to 2.6 min (bands at 28 k-points) on 16 vCPUs (AMD EPYC), summing to 8.3 min.", "BoltzTraP2, band interpolation and Boltzmann transport (6 atoms, 11 bands, 714 irreducible k-points): 38 s on 4 vCPUs (AMD EPYC).", "BoltzTraP2, band interpolation and search for valleys (6 atoms, 11 bands, 714 irreducible k-points): 31 s on 4 vCPUs (AMD EPYC).", "Together these used 2.4 vCPU-hours."]}}